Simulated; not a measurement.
{"formula": "Co2IrNb4Se12", "space_group": "C2/m", "property": "Bader charges", "method": {"name": "r²SCAN+rVV10, with Bader's analysis of the density", "program": "our DFT code", "known_error": "In our tests on over 100 crystals, our DFT code's and VASP's mean charges of an element differed by 0.01 e in the median, and by about 0.3 e at most, in perchlorates, where our DFT code's match a calculation with all the electrons."}, "notes": ["Sites are numbered by element in the order of the structure's list, and are given only where an element's atoms differ by 0.05 e or more.", "A Bader charge is not an oxidation state: in a salt it's usually smaller, and in an alloy it also counts how the atoms share the space.", "Our own script averages the atoms' charges, and gives any maximum of the density on a bond between two like atoms of a non-metal or metalloid to those atoms.", "Electrons between the atoms, as in an electride, count as an atom's unless the density has a maximum there.", "The values leave out spin–orbit coupling."], "values": {"mean_charges_e": {"Co": 0.25, "Ir": -0.03, "Nb": 1.59, "Se": -0.57}, "charges_of_unlike_sites_e": {"Nb1": 1.62, "Nb2": 1.56, "Se1": -0.53, "Se2": -0.77, "Se3": -0.51, "Se4": -0.43, "Se5": -0.57, "Se6": -0.62}, "mean_basin_volumes_Å3": {"Co": 11.1, "Ir": 19.9, "Nb": 12.9, "Se": 25.6}}, "structure": {"cell": {"a": 13.176, "b": 3.372, "c": 19.182, "beta": 109.7}, "sites": [["Co", "4i", 0.2279, 0, 0.282], ["Ir", "2a", 0, 0, 0], ["Nb", "4i", 0.2586, 0, 0.5954], ["Nb", "4i", 0.3819, 0, 0.855], ["Se", "4i", 0.0412, 0, 0.8858], ["Se", "4i", 0.1283, 0, 0.4513], ["Se", "4i", 0.1925, 0, 0.0707], ["Se", "4i", 0.19, 0, 0.766], ["Se", "4i", 0.3776, 0, 0.3911], ["Se", "4i", 0.4025, 0, 0.7225]], "relaxed_in": "r²SCAN+rVV10", "starting_structure": "a calculated one from the Open Quantum Materials Database"}, "ground_state": {"method": "r²SCAN+rVV10", "program": "our DFT code", "energy_above_hull_meV_per_atom": 42, "magnetic_order": "none"}, "run_times": {"this_property": ["Our DFT code, r²SCAN+rVV10 single point with Bader charges (19 atoms, 216 k-points): 55 s on 16 vCPUs (Intel Xeon)."]}}